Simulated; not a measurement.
{"formula": "ScNi2P2", "space_group": "P4/nmm", "property": "relaxed structure and formation energy", "method": {"name": "r²SCAN", "program": "dft", "known_error": "On compounds other than oxides and halides in our tests, it missed measured formation enthalpies by 0.06 eV per atom and volumes by 1.6% on average. Its competing phases and elements may have used any of our builds. Put on one zero, their energies agreed within 0.13 meV per atom in nine of ten, but about one magnetic run in fifty ended in another state."}, "notes": ["A learned potential took the relaxation's first steps, and DFT finished it. No distortion of lower symmetry was looked for, except any that an order of spins or orbitals brings, so the crystal may be unstable against one.", "The hull is built from a list of measured and predicted phases of these elements, in the same method. Most of those were relaxed by a learned potential and then loosely by DFT, which in a few left the potential's cell as it was.", "In our tests the cohesive energies of 22 transition metals missed by 0.4 eV per atom on average, and a compound carries its elements' errors in proportion.", "The states at the Fermi level are averaged over about 0.1 eV.", "A label such as Ni1 counts that element's sites, in the structure's order.", "The formation energy is relative to hcp Sc (ferromagnetic in r²SCAN, unlike the real metal; the moments lower that metal by about 40 meV per Sc atom), ferromagnetic fcc Ni and black P (measured enthalpies usually start from red P or else from white P, which lies higher)."], "structure": {"origin_choice": 2, "cell": {"a": 3.847, "c": 8.944}, "sites": [["Sc", "2c", 0.25, 0.25, 0.2504], ["Ni", "2a", 0.75, 0.25, 0], ["Ni", "2c", 0.25, 0.25, 0.6231], ["P", "2b", 0.75, 0.25, 0.5], ["P", "2c", 0.25, 0.25, 0.8672]], "relaxed_in": "r²SCAN", "before_relaxation": {"source": "a calculated one from the Alexandria database", "space_group": "P4/nmm", "origin_choice": 2, "cell": {"a": 3.862, "c": 9.059}, "sites": [["Sc", "2c", 0.25, 0.25, 0.2506], ["Ni", "2a", 0.75, 0.25, 0], ["Ni", "2c", 0.25, 0.25, 0.6251], ["P", "2b", 0.75, 0.25, 0.5], ["P", "2c", 0.25, 0.25, 0.8671]]}}, "values": {"formation_energy_eV_per_atom": -0.938, "energy_above_hull_meV_per_atom": 80, "cohesive_energy_eV_per_atom": 4.96, "band_gap_eV": 0.0, "states_at_fermi_level_per_eV_per_atom": 0.34, "unenhanced_sommerfeld_coefficient_mJ_per_K2_per_mol_of_atoms": 0.79, "density_g_per_cm3": 5.63, "volume_Å3_per_atom": 13.24, "magnetic_order": "none", "dimensions_of_bonding": 3, "is_polar": false, "nearest_neighbours_Å": {"Ni–P": 2.18, "Sc–P": 2.92}, "neighbours": {"Sc": "8 P (4 at 2.92 and 4 at 2.95 Å) and 8 Ni at 2.95 Å [1 more P at 3.43 Å]", "Ni1": "4 P at 2.26 Å, 4 Ni at 2.72 Å and 4 Sc at 2.95 Å [NiP₄ tetrahedron, angles 106 to 117°]", "Ni2": "5 P (1 at 2.18 and 4 at 2.22 Å) and 4 Sc at 2.95 Å [distorted NiP₅ square pyramid]", "P1": "4 Ni at 2.22 Å and 4 Sc at 2.95 Å", "P2": "5 Ni (1 at 2.18 and 4 at 2.26 Å) and 4 Sc at 2.92 Å"}, "shortest_distances_of_other_pairs_Å": {"Sc–Sc": 3.85}, "lowest_mixture_of_other_formulas": [{"formula": "Sc2Ni12P7", "space_group": "P-6", "share_of_atoms": 0.663, "formation_energy_eV_per_atom": -0.796, "structure_is_from": "the Materials Project"}, {"formula": "ScP", "space_group": "Fm-3m", "share_of_atoms": 0.274, "formation_energy_eV_per_atom": -1.693, "structure_is_from": "the Materials Project"}, {"formula": "NiP2", "space_group": "Pnnm", "share_of_atoms": 0.063, "formation_energy_eV_per_atom": -0.436, "structure_is_by_analogy": true}], "energy_above_that_mixture_meV_per_atom": 80}, "notes_on_the_results": {"notes": ["Through its 8 P, Sc shares faces with 4 Sc and 5 Ni, edges with 4 Sc and 4 Ni, and corners with 4 Sc and 12 Ni. Through its 4 P, Ni1 shares edges with 4 Sc and 4 Ni, and corners with 8 Sc and 8 Ni (Ni–P–Ni 117 to 122°). Through its 5 P, Ni2 shares faces with 5 Sc, edges with 4 Ni, and corners with 4 Sc and 8 Ni (Ni–P–Ni 120 to 122°).", "Another structure of this formula, one built by analogy with a form of YNi₂P₂, in space group I4/mmm, lies 74 meV per atom below the crystal. That structure has a formation energy of −1.013 eV per atom and 12.9 Å³ per atom, and is listed with 5 atoms in its primitive cell. On its own mesh of k-points, that structure's gap is zero in r²SCAN.", "No lower state came from starting with parallel or opposed spins."]}, "run_times": {"relaxation_and_ground_state": ["The learned potential PET-OMat, first guess at the structure, which DFT may not use (10 atoms): 10 s on 4 vCPUs (AMD EPYC).", "r²SCAN single point, 8 runs: from 8 s (10 atoms, 256 k-points, light settings) to 39 s (20 atoms, 128 k-points, spin-polarised, light settings) on 4 vCPUs (Intel Xeon), summing to 2.5 min.", "r²SCAN single point, 2 runs (20 atoms, 128 k-points, spin-polarised, light settings): 12 to 18 s each on 16 vCPUs (Intel Xeon).", "r²SCAN relaxation (10 atoms, 294 k-points, 5 steps): 35 s on 4 vCPUs (Intel Xeon).", "r²SCAN relaxation (10 atoms, 648 k-points, 5 steps): 13 s on 16 vCPUs (Intel Xeon).", "r²SCAN single point with band energies (10 atoms, 294 k-points, bands at 160 k-points): 19 s on 16 vCPUs (AMD EPYC).", "Together these used 30 vCPU-minutes."]}}